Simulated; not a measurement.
{"fragment": "SiClI3", "formula": "SiClI3", "face": "C54-TiSi₂(131)", "about": "Part of a network of reactions for the thermal atomic layer deposition of TiSi2 on itself. The slab was cut from the crystal at rev-vdW-DF2's lattice (a = 4.805, b = 8.267, c = 8.541 Å), and is 7.5 Å thick, with its lowest 50% of atoms held and Si and Ti outermost. In rev-vdW-DF2 its surface energy is 10% above that of the lowest face that was tried, (111), at chemical potentials midway between those of the film's equilibria with its two neighbouring solids. In rev-vdW-DF2's tests of this slab with Cl, CO and an adatom, a finer k-mesh than the energies' moved an energy of adsorption by up to 0.01 eV (0.8%), a wider cell (where the site was the same) by 0.008 eV (0.5%), and more held layers by 0.01 eV (0.7%), where the percentages are of those energies' mean size. By rev-vdW-DF2's static energies this ending would take up more Si even at the film's Si-poor limit, so a lone fragment here binds to a face that would probably be partly covered. The film is taken to be this form of the crystal, though it may grow in another, or be amorphous.", "method": "Plane-wave PAW DFT. rev-vdW-DF2 made the structures and vibrations, from starts that learned potentials proposed, and r²SCAN+rVV10, optB88-vdW and RPBE are single points on those structures. optB88-vdW is close kin to rev-vdW-DF2, so their agreement shows little, and RPBE has no dispersion, so it binds large fragments too weakly. A star marks what is adsorbed. Each fragment is alone in its cell on a clean face, where a film that grows is crowded and rough. Energies are electronic, with no zero-point energy unless they say so. The slab is Ti24Si48, with its lowest 36 atoms held, in a cell of 1.11 nm² by 25 Å, with a dipole correction. Its k-mesh is 2×2 shifted for structures and 3×3 shifted for energies, which are extrapolated from a Gaussian smearing of 0.2 eV. Each energy had a search for lower electronic states. rev-vdW-DF2's also tested for a magnet, and the other methods have spin only where it found one. Free molecules and solids were relaxed in rev-vdW-DF2 too, in cells and meshes of their own, and each method has one cutoff for them and the slab. Atoms count as bonded within 1.22 times the sum of their covalent radii plus 0.1 Å, and hollows of different stacking aren't told apart. Wavenumbers are with the slab held still, so by the reduced mass the stretch of a bond to one of its atoms is too low, by up to about half where that atom is much the lighter.", "search": "The learned potential PET-MAD relaxed 112 starts, which were made by bringing the free molecule down onto the face, and as that could put its centre on the slab, 72 more that were docked. It then tried 96 changes to the lowest. Another learned potential relaxed 144 more starts. DFT relaxed 5 of the proposed structures.", "known_errors": ["Against 9 binding energies of H, O and small molecules on Ru, Rh and Ir, derived from measurements, the mean absolute error was 0.33 eV (29% of the mean size) in rev-vdW-DF2, 0.49 (43%) in r²SCAN+rVV10, 0.33 (29%) in optB88-vdW and 0.29 (25%) in RPBE. In rev-vdW-DF2, all of them were too strong. RPBE's error is mostly that of NH₃ and two alkanes, which it binds too weakly or not at all. In rev-vdW-DF2, 7 differences between them of over 0.2 eV (0.61 on average) were 25% off, and 100% had the right sign. So rev-vdW-DF2 missed our pass mark (0.2 eV and 25%, with differences under 50% off and 85% right in sign). Trends between faces are barely tested. No measured case had a halogen, a precursor or a large ligand, or was on Mo or a compound.", "A random 75 early fragments were searched again, about three times as hard and from another seed. In rev-vdW-DF2 that found a state over 0.1 eV lower (3% of a mean formation energy) in 6 of them, by at most 0.8 eV. The larger ones among them had had about 50 to 65 starts on PET-MAD, where later ones have 112."], "first_starts_that_became_something_else_on_PET-MAD": {"SiClI2* + I*": 63, "SiI* + Cl* + 2 I*": 12, "SiClI* + 2 I*": 8, "SiCl* + 3 I*": 8, "others": 3}, "outcome": "No minimum was found in which it stays whole. In rev-vdW-DF2 the lowest of its starts relaxed to SiCl* + 3 I*.", "doubts": ["Some of these results are doubtful; see the notes after them."], "notes_on_the_results": {"doubts": ["It has a pose in rev-vdW-DF2 that counts as broken, though its Si–I distance is only 3.24 Å, so whether it stays whole depends on where a bond is taken to end."]}, "run_times": ["a search for a fragment's poses with the learned potential PET-MAD (77 atoms): 1,031 s on 16 vCPUs (AMD EPYC).", "relaxations with a learned potential, and not DFT (77 atoms): 21 s on one shared H100.", "rev-vdW-DF2 relaxation of a slab, 6 runs (72 to 77 atoms): 31 to 219 s each on 16 vCPUs (AMD EPYC, Intel Xeon).", "rev-vdW-DF2 single point on a slab, with a search for lower electronic states, 2 runs (72 atoms): 14 to 344 s each on 16 vCPUs (AMD EPYC).", "r²SCAN+rVV10 single point on a slab, with a search for lower electronic states (72 atoms): 104 s on 16 vCPUs (AMD EPYC).", "optB88-vdW single point on a slab, with a search for lower electronic states (72 atoms): 31 s on 16 vCPUs (AMD EPYC).", "RPBE single point on a slab, with a search for lower electronic states (72 atoms): 40 s on 16 vCPUs (Intel Xeon)."]}